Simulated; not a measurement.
{"material": "amorphous La₀.₉Mg₀.₁O₁.₄₅ on 4H-SiC", "family": "amorphous insulators on GaN and silicon carbide", "design": {"channel": "4H-SiC", "host": "La", "guest": "Mg", "share": 0.1, "nitrogen": 0}, "what": "one periodic stack of partly crystallised La₀.₉Mg₀.₁O₁.₄₅ and 4H-SiC(0001), with two interfaces", "formula": "La32Mg4C120H24O64Si120", "method": "Quenched from the melt with the learned potential PET-MAD, and partly relaxed in r²SCAN with the channel's inner planes held. The barriers use this stack's line-up, HSE06 edges for the channel, and dielectric-dependent PBE0 edges for the vibrating glass. The channel is two mirrored halves, whose backs are capped with hydrogen and face each other across a gap.", "check_against_measurements": {"summary": "Barriers for holes were compared with 18 photoemission values from three groups, mostly of simple oxides on GaN. A change of insulator within one group's values was 0.63 eV off, against 1.03 eV for predicting no change, but among the metal oxides alone it was hardly better than predicting no change. Barriers for electrons failed the same check (1.6 eV off, no better than no change), and oxynitrides, the interface's own dipole and the other properties are unchecked.", "properties": {"barrier for holes": {"bar": "missed, with an error in a change of 0.63 eV, where 0.5 was allowed and predicting no change gives 1.03", "least_change_taken_as_resolved": "0.65 eV"}}, "failed": {"barrier for electrons": "an error in a change of 1.63 eV, against a bar of 0.50 and 1.60 for predicting no change"}}, "known_limit": "Against 12 measured cases on GaN and SiC, ten of this method's conduction edges were within about 0.8 eV, as often high as low. MgO's was about 3 eV too low, and that of an oxide of Al and Ti 1.5 eV too high. So a change in the barrier for electrons between insulators was no better than predicting none.", "caveats": ["By our own rule, a cell is partly crystallised if its cations' strongest Bragg peak is over half a perfect crystal's. Glassy ones have 0.15 to 0.4 of it, and some lie between.", "The hybrid's gaps of these glasses can miss those of real films by about 2 eV either way. Silica's is 9.9 eV against a measured 8.9 (Afanas'ev and Stesmans, 2000), and MgO's barriers on GaN are 2.3 eV for holes and 0.1 for electrons, against a measured 1.2 and 2.8 (Supardan and colleagues, 2019)."], "caution": "Some of these results are doubtful; see the notes after them.", "quench_ps": 13.8, "partly_crystallised": true, "strongest_bragg_peak_of_the_cations": 0.591, "barriers_ev": {"electrons": 0.124, "holes": 1.904}, "r2scan_gap_at_one_k_point_ev": 1.579, "largest_force_left_ev_angstrom": 0.106, "structure_from_learned_potential": {"lattice_angstrom": [[9.228, 5.328, 0.0], [-9.228, 5.328, 0.0], [0.0, 0.0, 46.25]], "sites_fractional": [["Si", 0.9996, 0.4993, 0.5938], ["Si", 0.1691, 0.8378, 0.5949], ["Si", 0.0028, 0.0022, 0.5903], ["Si", 0.1675, 0.3345, 0.5921], ["Si", 0.338, 0.6685, 0.5938], ["Si", 0.3349, 0.1702, 0.5927], ["Si", 0.5029, 0.5003, 0.5909], ["Si", 0.6721, 0.8336, 0.5923], ["Si", 0.5039, 0.9995, 0.5947], ["Si", 0.6672, 0.3338, 0.5934], ["Si", 0.8363, 0.6672, 0.5935], ["Si", 0.8336, 0.1662, 0.5907], ["C", 0.169, 0.6687, 0.5811], ["C", 0.3362, 0.0011, 0.5804], ["C", 0.1693, 0.1697, 0.5781], ["C", 0.3347, 0.5015, 0.5791], ["C", 0.5029, 0.8337, 0.5798], ["C", 0.5024, 0.3338, 0.5786], ["C", 0.6705, 0.6667, 0.5787], ["C", 0.8349, 0.0003, 0.5777], ["C", 0.6662, 0.1667, 0.5794], ["C", 0.8345, 0.5001, 0.5797], ["C", 0.0024, 0.8333, 0.5794], ["C", 0.0015, 0.3352, 0.5787], ["Si", 0.1671, 0.6673, 0.5391], ["Si", 0.3337, 0.9998, 0.5389], ["Si", 0.1673, 0.1675, 0.5377], ["Si", 0.3333, 0.5005, 0.5381], ["Si", 0.5001, 0.8334, 0.5386], ["Si", 0.5006, 0.3332, 0.538], ["Si", 0.6677, 0.6667, 0.538], ["Si", 0.8332, 0.9998, 0.5375], ["Si", 0.6658, 0.1665, 0.5383], ["Si", 0.8334, 0.4999, 0.5385], ["Si", 0.0005, 0.8328, 0.5383], ["Si", 0.0003, 0.334, 0.538], ["C", 0.1667, 0.5, 0.5246], ["C", 0.3333, 0.8333, 0.5246], ["C", 0.1667, 1.0, 0.5246], ["C", 0.3333, 0.3333, 0.5246], ["C", 0.5, 0.6667, 0.5246], ["C", 0.5, 0.1667, 0.5246], ["C", 0.6667, 0.5, 0.5246], ["C", 0.8333, 0.8333, 0.5246], ["C", 0.6667, 1.0, 0.5246], ["C", 0.8333, 0.3333, 0.5246], ["C", 0.0, 0.6667, 0.5246], ["C", 0.0, 0.1667, 0.5246], ["Si", 0.1667, 0.5, 0.4836], ["Si", 0.3333, 0.8333, 0.4836], ["Si", 0.1667, 1.0, 0.4836], ["Si", 0.3333, 0.3333, 0.4836], ["Si", 0.5, 0.6667, 0.4836], ["Si", 0.5, 0.1667, 0.4836], ["Si", 0.6667, 0.5, 0.4836], ["Si", 0.8333, 0.8333, 0.4836], ["Si", 0.6667, 1.0, 0.4836], ["Si", 0.8333, 0.3333, 0.4836], ["Si", 0.0, 0.6667, 0.4836], ["Si", 0.0, 0.1667, 0.4836], ["C", 0.1667, 0.6667, 0.47], ["C", 0.3333, 0.0, 0.47], ["C", 0.1667, 0.1667, 0.47], ["C", 0.3333, 0.5, 0.47], ["C", 0.5, 0.8333, 0.47], ["C", 0.5, 0.3333, 0.47], ["C", 0.6667, 0.6667, 0.47], ["C", 0.8333, 0.0, 0.47], ["C", 0.6667, 0.1667, 0.47], ["C", 0.8333, 0.5, 0.47], ["C", 0.0, 0.8333, 0.47], ["C", 0.0, 0.3333, 0.47], ["Si", 0.1667, 0.6667, 0.4292], ["Si", 0.3333, 0.0, 0.4292], ["Si", 0.1667, 0.1667, 0.4292], ["Si", 0.3333, 0.5, 0.4292], ["Si", 0.5, 0.8333, 0.4292], ["Si", 0.5, 0.3333, 0.4292], ["Si", 0.6667, 0.6667, 0.4292], ["Si", 0.8333, 0.0, 0.4292], ["Si", 0.6667, 0.1667, 0.4292], ["Si", 0.8333, 0.5, 0.4292], ["Si", 0.0, 0.8333, 0.4292], ["Si", 0.0, 0.3333, 0.4292], ["C", 1.0, 0.5, 0.4157], ["C", 0.1667, 0.8333, 0.4157], ["C", 0.0, 0.0, 0.4157], ["C", 0.1667, 0.3333, 0.4157], ["C", 0.3333, 0.6667, 0.4157], ["C", 0.3333, 0.1667, 0.4157], ["C", 0.5, 0.5, 0.4157], ["C", 0.6667, 0.8333, 0.4157], ["C", 0.5, 1.0, 0.4157], ["C", 0.6667, 0.3333, 0.4157], ["C", 0.8333, 0.6667, 0.4157], ["C", 0.8333, 0.1667, 0.4157], ["Si", 1.0, 0.5, 0.3748], ["Si", 0.1667, 0.8333, 0.3748], ["Si", 0.0, 0.0, 0.3748], ["Si", 0.1667, 0.3333, 0.3748], ["Si", 0.3333, 0.6667, 0.3748], ["Si", 0.3333, 0.1667, 0.3748], ["Si", 0.5, 0.5, 0.3748], ["Si", 0.6667, 0.8333, 0.3748], ["Si", 0.5, 1.0, 0.3748], ["Si", 0.6667, 0.3333, 0.3748], ["Si", 0.8333, 0.6667, 0.3748], ["Si", 0.8333, 0.1667, 0.3748], ["C", 0.1667, 0.6667, 0.3611], ["C", 0.3333, 0.0, 0.3611], ["C", 0.1667, 0.1667, 0.3611], ["C", 0.3333, 0.5, 0.3611], ["C", 0.5, 0.8333, 0.3611], ["C", 0.5, 0.3333, 0.3611], ["C", 0.6667, 0.6667, 0.3611], ["C", 0.8333, 0.0, 0.3611], ["C", 0.6667, 0.1667, 0.3611], ["C", 0.8333, 0.5, 0.3611], ["C", 0.0, 0.8333, 0.3611], ["C", 0.0, 0.3333, 0.3611], ["H", 0.1667, 0.6667, 0.338], ["H", 0.3333, 0.0, 0.338], ["H", 0.1667, 0.1667, 0.338], ["H", 0.3333, 0.5, 0.338], ["H", 0.5, 0.8333, 0.338], ["H", 0.5, 0.3333, 0.338], ["H", 0.6667, 0.6667, 0.338], ["H", 0.8333, 0.0, 0.338], ["H", 0.6667, 0.1667, 0.338], ["H", 0.8333, 0.5, 0.338], ["H", 0.0, 0.8333, 0.338], ["H", 0.0, 0.3333, 0.338], ["Si", 0.9973, 0.498, 0.9984], ["Si", 0.1691, 0.8367, 0.9987], ["Si", 0.9998, 0.9999, 0.004], ["Si", 0.1565, 0.328, 0.0007], ["Si", 0.3313, 0.6625, 0.9988], ["Si", 0.3307, 0.1685, 0.9988], ["Si", 0.5019, 0.5002, 0.9996], ["Si", 0.6694, 0.8319, 0.9987], ["Si", 0.5003, 0.9994, 0.0008], ["Si", 0.6633, 0.3281, 0.9984], ["Si", 0.8364, 0.6699, 0.0], ["Si", 0.8303, 0.1639, 0.0], ["C", 0.1657, 0.6666, 0.0123], ["C", 0.3333, 0.0024, 0.0132], ["C", 0.1663, 0.1672, 0.0144], ["C", 0.3305, 0.4961, 0.0129], ["C", 0.4995, 0.83, 0.0131], ["C", 0.4988, 0.332, 0.0131], ["C", 0.668, 0.6665, 0.0136], ["C", 0.8321, 0.9985, 0.0142], ["C", 0.6655, 0.1655, 0.0141], ["C", 0.8311, 0.4986, 0.0125], ["C", 0.0027, 0.8334, 0.0143], ["C", 0.995, 0.3328, 0.0142], ["Si", 0.1665, 0.6667, 0.0536], ["Si", 0.3333, 0.0005, 0.0541], ["Si", 0.1669, 0.1668, 0.0549], ["Si", 0.3329, 0.4996, 0.054], ["Si", 0.4999, 0.8324, 0.054], ["Si", 0.4999, 0.3329, 0.0539], ["Si", 0.6667, 0.6665, 0.0542], ["Si", 0.833, 0.9996, 0.0548], ["Si", 0.6666, 0.1669, 0.0544], ["Si", 0.8327, 0.4994, 0.0537], ["Si", 0.0006, 0.8333, 0.0549], ["Si", 0.999, 0.3337, 0.0545], ["C", 0.1667, 0.5, 0.0679], ["C", 0.3333, 0.8333, 0.0679], ["C", 0.1667, 1.0, 0.0679], ["C", 0.3333, 0.3333, 0.0679], ["C", 0.5, 0.6667, 0.0679], ["C", 0.5, 0.1667, 0.0679], ["C", 0.6667, 0.5, 0.0679], ["C", 0.8333, 0.8333, 0.0679], ["C", 0.6667, 1.0, 0.0679], ["C", 0.8333, 0.3333, 0.0679], ["C", 0.0, 0.6667, 0.0679], ["C", 0.0, 0.1667, 0.0679], ["Si", 0.1667, 0.5, 0.1089], ["Si", 0.3333, 0.8333, 0.1089], ["Si", 0.1667, 1.0, 0.1089], ["Si", 0.3333, 0.3333, 0.1089], ["Si", 0.5, 0.6667, 0.1089], ["Si", 0.5, 0.1667, 0.1089], ["Si", 0.6667, 0.5, 0.1089], ["Si", 0.8333, 0.8333, 0.1089], ["Si", 0.6667, 1.0, 0.1089], ["Si", 0.8333, 0.3333, 0.1089], ["Si", 0.0, 0.6667, 0.1089], ["Si", 0.0, 0.1667, 0.1089], ["C", 0.1667, 0.6667, 0.1225], ["C", 0.3333, 0.0, 0.1225], ["C", 0.1667, 0.1667, 0.1225], ["C", 0.3333, 0.5, 0.1225], ["C", 0.5, 0.8333, 0.1225], ["C", 0.5, 0.3333, 0.1225], ["C", 0.6667, 0.6667, 0.1225], ["C", 0.8333, 0.0, 0.1225], ["C", 0.6667, 0.1667, 0.1225], ["C", 0.8333, 0.5, 0.1225], ["C", 0.0, 0.8333, 0.1225], ["C", 0.0, 0.3333, 0.1225], ["Si", 0.1667, 0.6667, 0.1633], ["Si", 0.3333, 0.0, 0.1633], ["Si", 0.1667, 0.1667, 0.1633], ["Si", 0.3333, 0.5, 0.1633], ["Si", 0.5, 0.8333, 0.1633], ["Si", 0.5, 0.3333, 0.1633], ["Si", 0.6667, 0.6667, 0.1633], ["Si", 0.8333, 0.0, 0.1633], ["Si", 0.6667, 0.1667, 0.1633], ["Si", 0.8333, 0.5, 0.1633], ["Si", 0.0, 0.8333, 0.1633], ["Si", 0.0, 0.3333, 0.1633], ["C", 1.0, 0.5, 0.1768], ["C", 0.1667, 0.8333, 0.1768], ["C", 0.0, 0.0, 0.1768], ["C", 0.1667, 0.3333, 0.1768], ["C", 0.3333, 0.6667, 0.1768], ["C", 0.3333, 0.1667, 0.1768], ["C", 0.5, 0.5, 0.1768], ["C", 0.6667, 0.8333, 0.1768], ["C", 0.5, 1.0, 0.1768], ["C", 0.6667, 0.3333, 0.1768], ["C", 0.8333, 0.6667, 0.1768], ["C", 0.8333, 0.1667, 0.1768], ["Si", 1.0, 0.5, 0.2178], ["Si", 0.1667, 0.8333, 0.2178], ["Si", 0.0, 0.0, 0.2178], ["Si", 0.1667, 0.3333, 0.2178], ["Si", 0.3333, 0.6667, 0.2178], ["Si", 0.3333, 0.1667, 0.2178], ["Si", 0.5, 0.5, 0.2178], ["Si", 0.6667, 0.8333, 0.2178], ["Si", 0.5, 1.0, 0.2178], ["Si", 0.6667, 0.3333, 0.2178], ["Si", 0.8333, 0.6667, 0.2178], ["Si", 0.8333, 0.1667, 0.2178], ["C", 0.1667, 0.6667, 0.2314], ["C", 0.3333, 0.0, 0.2314], ["C", 0.1667, 0.1667, 0.2314], ["C", 0.3333, 0.5, 0.2314], ["C", 0.5, 0.8333, 0.2314], ["C", 0.5, 0.3333, 0.2314], ["C", 0.6667, 0.6667, 0.2314], ["C", 0.8333, 0.0, 0.2314], ["C", 0.6667, 0.1667, 0.2314], ["C", 0.8333, 0.5, 0.2314], ["C", 0.0, 0.8333, 0.2314], ["C", 0.0, 0.3333, 0.2314], ["H", 0.1667, 0.6667, 0.2545], ["H", 0.3333, 0.0, 0.2545], ["H", 0.1667, 0.1667, 0.2545], ["H", 0.3333, 0.5, 0.2545], ["H", 0.5, 0.8333, 0.2545], ["H", 0.5, 0.3333, 0.2545], ["H", 0.6667, 0.6667, 0.2545], ["H", 0.8333, 0.0, 0.2545], ["H", 0.6667, 0.1667, 0.2545], ["H", 0.8333, 0.5, 0.2545], ["H", 0.0, 0.8333, 0.2545], ["H", 0.0, 0.3333, 0.2545], ["La", 0.981, 0.8731, 0.664], ["O", 0.6278, 0.2891, 0.6911], ["O", 0.3361, 0.1797, 0.6276], ["O", 0.1667, 0.844, 0.631], ["Mg", 0.5112, 0.8353, 0.9476], ["O", 0.1633, 0.9212, 0.9053], ["O", 0.5, 0.4985, 0.6264], ["La", 0.2888, 0.393, 0.7978], ["O", 0.3093, 0.4424, 0.8501], ["O", 0.9936, 0.4937, 0.6295], ["O", 0.408, 0.8903, 0.8167], ["O", 0.6758, 0.8353, 0.9639], ["La", 0.8662, 0.2458, 0.7991], ["O", 0.8767, 0.254, 0.7413], ["La", 0.7036, 0.3029, 0.8663], ["O", 0.1981, 0.0616, 0.691], ["La", 0.9418, 0.5023, 0.7287], ["O", 0.3439, 0.6618, 0.63], ["O", 0.009, 0.94, 0.8519], ["O", 0.735, 0.5281, 0.742], ["La", 0.5449, 0.587, 0.8696], ["O", 0.1697, 0.8484, 0.9635], ["O", 0.1654, 0.6684, 0.746], ["La", 0.1539, 0.6688, 0.9282], ["O", 0.1308, 0.3072, 0.9662], ["O", 0.7044, 0.1212, 0.8944], ["La", 0.961, 0.7082, 0.8663], ["O", 0.2361, 0.1556, 0.8167], ["O", 0.6834, 0.8316, 0.6271], ["La", 0.4346, 0.1113, 0.7969], ["O", 0.8242, 0.1523, 0.9656], ["La", 0.7275, 0.5278, 0.7979], ["O", 0.397, 0.6408, 0.7804], ["La", 0.4152, 0.8814, 0.8664], ["O", 0.3712, 0.8643, 0.6911], ["O", 0.8384, 0.667, 0.6293], ["La", 0.6547, 0.5217, 0.6612], ["O", 0.5982, 0.8383, 0.7284], ["La", 0.9164, 0.2821, 0.9265], ["O", 0.2787, 0.3752, 0.7405], ["La", 0.188, 0.6927, 0.7999], ["O", 0.6882, 0.2957, 0.8157], ["Mg", 0.3359, 0.4843, 0.6462], ["O", 0.753, 0.7536, 0.7845], ["La", 0.2278, 0.1401, 0.8667], ["O", 0.903, 0.1142, 0.6808], ["O", 0.8499, 0.0344, 0.8144], ["La", 0.2004, 0.9102, 0.7301], ["O", 0.334, 0.6589, 0.9632], ["O", 0.4336, 0.1146, 0.8669], ["La", 0.4042, 0.0884, 0.6624], ["O", 0.8072, 0.7409, 0.9029], ["O", 0.6288, 0.0593, 0.7771], ["La", 0.4862, 0.345, 0.7319], ["O", 0.4877, 0.3605, 0.7809], ["O", 0.1619, 0.4681, 0.9077], ["O", 0.0492, 0.4483, 0.691], ["O", 0.6554, 0.3181, 0.9633], ["La", 0.6011, 0.8492, 0.7997], ["La", 0.166, 0.6679, 0.663], ["La", 0.708, 0.5141, 0.9325], ["O", 0.747, 0.7478, 0.6832], ["O", 0.0118, 0.7107, 0.6963], ["O", 0.7034, 0.5402, 0.8488], ["O", 0.0265, 0.1262, 0.9052], ["O", 0.1734, 0.6703, 0.8591], ["O", 0.5103, 0.9955, 0.6303], ["La", 0.6309, 0.0754, 0.7301], ["O", 0.5086, 0.5028, 0.9644], ["La", 0.8424, 0.0357, 0.8664], ["La", 0.0091, 0.9356, 0.8001], ["O", 0.3962, 0.8422, 0.9158], ["O", 0.1649, 0.3354, 0.628], ["La", 0.0527, 0.1985, 0.7196], ["O", 0.3181, 0.1722, 0.9634], ["Mg", 0.1326, 0.4615, 0.864], ["O", 0.2056, 0.9155, 0.78], ["O", 0.4374, 0.1158, 0.7428], ["La", 0.306, 0.3971, 0.9339], ["La", 0.4047, 0.0695, 0.9301], ["O", 0.8535, 0.6916, 0.9652], ["O", 0.0074, 0.0111, 0.6254], ["La", 0.5722, 0.8267, 0.6667], ["La", 0.9788, 0.9192, 0.9345], ["O", 0.9292, 0.2918, 0.8534], ["O", 0.6678, 0.3368, 0.6292], ["O", 0.8389, 0.1662, 0.6259], ["O", 0.0963, 0.4373, 0.7965], ["O", 0.4851, 0.392, 0.9032], ["O", 0.8734, 0.4849, 0.9012], ["La", 0.8286, 0.3036, 0.6615], ["La", 0.7777, 0.7727, 0.7338], ["O", 0.6002, 0.8209, 0.8533], ["O", 0.4343, 0.5673, 0.683], ["O", 0.4991, 0.9947, 0.9658], ["O", 0.0004, 0.9774, 0.7437], ["Mg", 0.0018, 0.1649, 0.6436], ["La", 0.3534, 0.6262, 0.7306], ["O", 0.9968, 0.4943, 0.9631], ["O", 0.9685, 0.6899, 0.8136]]}, "structure_after_r2scan": {"lattice_angstrom": [[9.228, 5.328, 0.0], [-9.228, 5.328, 0.0], [0.0, 0.0, 46.25]], "sites_fractional": [["Si", 0.9978, 0.4984, 0.5935], ["Si", 0.1673, 0.8378, 0.5948], ["Si", 0.0019, 0.0021, 0.5901], ["Si", 0.1656, 0.3341, 0.5916], ["Si", 0.3359, 0.6699, 0.5931], ["Si", 0.334, 0.1717, 0.5924], ["Si", 0.5013, 0.5014, 0.591], ["Si", 0.6713, 0.8347, 0.5922], ["Si", 0.5033, 0.0007, 0.5946], ["Si", 0.6668, 0.3344, 0.5926], ["Si", 0.8344, 0.6668, 0.5929], ["Si", 0.8334, 0.1664, 0.5901], ["C", 0.1669, 0.6688, 0.5809], ["C", 0.3352, 0.0018, 0.5806], ["C", 0.1682, 0.1696, 0.5779], ["C", 0.3334, 0.502, 0.579], ["C", 0.5021, 0.8348, 0.5797], ["C", 0.5016, 0.3353, 0.5785], ["C", 0.6688, 0.6672, 0.5787], ["C", 0.8343, 0.0005, 0.5775], ["C", 0.6658, 0.1671, 0.5792], ["C", 0.8339, 0.5006, 0.5792], ["C", 0.0011, 0.8333, 0.5793], ["C", 0.0005, 0.3353, 0.5783], ["Si", 0.1665, 0.6672, 0.539], ["Si", 0.3336, 0.9999, 0.539], ["Si", 0.1671, 0.1674, 0.5377], ["Si", 0.3331, 0.5003, 0.5381], ["Si", 0.5002, 0.8337, 0.5386], ["Si", 0.5005, 0.3335, 0.538], ["Si", 0.6673, 0.6667, 0.538], ["Si", 0.8331, 0.9997, 0.5375], ["Si", 0.6657, 0.1664, 0.5383], ["Si", 0.8334, 0.5, 0.5384], ["Si", 0.0003, 0.8328, 0.5383], ["Si", 0.0002, 0.334, 0.5379], ["C", 0.1667, 0.5, 0.5246], ["C", 0.3333, 0.8333, 0.5246], ["C", 0.1667, 1.0, 0.5246], ["C", 0.3333, 0.3333, 0.5246], ["C", 0.5, 0.6667, 0.5246], ["C", 0.5, 0.1667, 0.5246], ["C", 0.6667, 0.5, 0.5246], ["C", 0.8333, 0.8333, 0.5246], ["C", 0.6667, 1.0, 0.5246], ["C", 0.8333, 0.3333, 0.5246], ["C", 0.0, 0.6667, 0.5246], ["C", 0.0, 0.1667, 0.5246], ["Si", 0.1667, 0.5, 0.4836], ["Si", 0.3333, 0.8333, 0.4836], ["Si", 0.1667, 1.0, 0.4836], ["Si", 0.3333, 0.3333, 0.4836], ["Si", 0.5, 0.6667, 0.4836], ["Si", 0.5, 0.1667, 0.4836], ["Si", 0.6667, 0.5, 0.4836], ["Si", 0.8333, 0.8333, 0.4836], ["Si", 0.6667, 1.0, 0.4836], ["Si", 0.8333, 0.3333, 0.4836], ["Si", 0.0, 0.6667, 0.4836], ["Si", 0.0, 0.1667, 0.4836], ["C", 0.1667, 0.6667, 0.47], ["C", 0.3333, 0.0, 0.47], ["C", 0.1667, 0.1667, 0.47], ["C", 0.3333, 0.5, 0.47], ["C", 0.5, 0.8333, 0.47], ["C", 0.5, 0.3333, 0.47], ["C", 0.6667, 0.6667, 0.47], ["C", 0.8333, 0.0, 0.47], ["C", 0.6667, 0.1667, 0.47], ["C", 0.8333, 0.5, 0.47], ["C", 0.0, 0.8333, 0.47], ["C", 0.0, 0.3333, 0.47], ["Si", 0.1667, 0.6667, 0.4292], ["Si", 0.3333, 0.0, 0.4292], ["Si", 0.1667, 0.1667, 0.4292], ["Si", 0.3333, 0.5, 0.4292], ["Si", 0.5, 0.8333, 0.4292], ["Si", 0.5, 0.3333, 0.4292], ["Si", 0.6667, 0.6667, 0.4292], ["Si", 0.8333, 0.0, 0.4292], ["Si", 0.6667, 0.1667, 0.4292], ["Si", 0.8333, 0.5, 0.4292], ["Si", 0.0, 0.8333, 0.4292], ["Si", 0.0, 0.3333, 0.4292], ["C", 1.0, 0.5, 0.4157], ["C", 0.1667, 0.8333, 0.4157], ["C", 0.0, 0.0, 0.4157], ["C", 0.1667, 0.3333, 0.4157], ["C", 0.3333, 0.6667, 0.4157], ["C", 0.3333, 0.1667, 0.4157], ["C", 0.5, 0.5, 0.4157], ["C", 0.6667, 0.8333, 0.4157], ["C", 0.5, 1.0, 0.4157], ["C", 0.6667, 0.3333, 0.4157], ["C", 0.8333, 0.6667, 0.4157], ["C", 0.8333, 0.1667, 0.4157], ["Si", 1.0, 0.5, 0.3748], ["Si", 0.1667, 0.8333, 0.3748], ["Si", 0.0, 0.0, 0.3748], ["Si", 0.1667, 0.3333, 0.3748], ["Si", 0.3333, 0.6667, 0.3748], ["Si", 0.3333, 0.1667, 0.3748], ["Si", 0.5, 0.5, 0.3748], ["Si", 0.6667, 0.8333, 0.3748], ["Si", 0.5, 1.0, 0.3748], ["Si", 0.6667, 0.3333, 0.3748], ["Si", 0.8333, 0.6667, 0.3748], ["Si", 0.8333, 0.1667, 0.3748], ["C", 0.1667, 0.6667, 0.3611], ["C", 0.3333, 0.0, 0.3611], ["C", 0.1667, 0.1667, 0.3611], ["C", 0.3333, 0.5, 0.3611], ["C", 0.5, 0.8333, 0.3611], ["C", 0.5, 0.3333, 0.3611], ["C", 0.6667, 0.6667, 0.3611], ["C", 0.8333, 0.0, 0.3611], ["C", 0.6667, 0.1667, 0.3611], ["C", 0.8333, 0.5, 0.3611], ["C", 0.0, 0.8333, 0.3611], ["C", 0.0, 0.3333, 0.3611], ["H", 0.1667, 0.6667, 0.338], ["H", 0.3333, 0.0, 0.338], ["H", 0.1667, 0.1667, 0.338], ["H", 0.3333, 0.5, 0.338], ["H", 0.5, 0.8333, 0.338], ["H", 0.5, 0.3333, 0.338], ["H", 0.6667, 0.6667, 0.338], ["H", 0.8333, 0.0, 0.338], ["H", 0.6667, 0.1667, 0.338], ["H", 0.8333, 0.5, 0.338], ["H", 0.0, 0.8333, 0.338], ["H", 0.0, 0.3333, 0.338], ["Si", 0.9955, 0.4961, 0.9988], ["Si", 0.1709, 0.8364, 0.9992], ["Si", 0.9998, 0.9995, 0.0091], ["Si", 0.1544, 0.3256, 0.0008], ["Si", 0.3288, 0.6604, 0.9989], ["Si", 0.332, 0.1683, 0.9995], ["Si", 0.4996, 0.4986, 0.0001], ["Si", 0.6652, 0.8293, 0.9984], ["Si", 0.4991, 0.0006, 0.0], ["Si", 0.6647, 0.3292, 0.9985], ["Si", 0.8327, 0.6666, 0.9995], ["Si", 0.8301, 0.1631, 0.9999], ["C", 0.1645, 0.6653, 0.0124], ["C", 0.3333, 0.002, 0.0135], ["C", 0.166, 0.1661, 0.0148], ["C", 0.3284, 0.4943, 0.0129], ["C", 0.4981, 0.8303, 0.0125], ["C", 0.4993, 0.3321, 0.0133], ["C", 0.6665, 0.6661, 0.0134], ["C", 0.8307, 0.9962, 0.0138], ["C", 0.6655, 0.1648, 0.0136], ["C", 0.8311, 0.4991, 0.0127], ["C", 0.0011, 0.8321, 0.0135], ["C", 0.994, 0.331, 0.0142], ["Si", 0.1667, 0.6664, 0.0537], ["Si", 0.334, 0.0006, 0.0542], ["Si", 0.1676, 0.1674, 0.0557], ["Si", 0.3322, 0.4992, 0.0539], ["Si", 0.4993, 0.8321, 0.0537], ["Si", 0.5004, 0.3328, 0.054], ["Si", 0.6661, 0.666, 0.0541], ["Si", 0.8318, 0.9991, 0.0553], ["Si", 0.6665, 0.1671, 0.0541], ["Si", 0.8322, 0.4992, 0.0537], ["Si", 0.0002, 0.8322, 0.0553], ["Si", 0.9986, 0.3337, 0.0544], ["C", 0.1667, 0.5, 0.0679], ["C", 0.3333, 0.8333, 0.0679], ["C", 0.1667, 1.0, 0.0679], ["C", 0.3333, 0.3333, 0.0679], ["C", 0.5, 0.6667, 0.0679], ["C", 0.5, 0.1667, 0.0679], ["C", 0.6667, 0.5, 0.0679], ["C", 0.8333, 0.8333, 0.0679], ["C", 0.6667, 1.0, 0.0679], ["C", 0.8333, 0.3333, 0.0679], ["C", 0.0, 0.6667, 0.0679], ["C", 0.0, 0.1667, 0.0679], ["Si", 0.1667, 0.5, 0.1089], ["Si", 0.3333, 0.8333, 0.1089], ["Si", 0.1667, 1.0, 0.1089], ["Si", 0.3333, 0.3333, 0.1089], ["Si", 0.5, 0.6667, 0.1089], ["Si", 0.5, 0.1667, 0.1089], ["Si", 0.6667, 0.5, 0.1089], ["Si", 0.8333, 0.8333, 0.1089], ["Si", 0.6667, 1.0, 0.1089], ["Si", 0.8333, 0.3333, 0.1089], ["Si", 0.0, 0.6667, 0.1089], ["Si", 0.0, 0.1667, 0.1089], ["C", 0.1667, 0.6667, 0.1225], ["C", 0.3333, 0.0, 0.1225], ["C", 0.1667, 0.1667, 0.1225], ["C", 0.3333, 0.5, 0.1225], ["C", 0.5, 0.8333, 0.1225], ["C", 0.5, 0.3333, 0.1225], ["C", 0.6667, 0.6667, 0.1225], ["C", 0.8333, 0.0, 0.1225], ["C", 0.6667, 0.1667, 0.1225], ["C", 0.8333, 0.5, 0.1225], ["C", 0.0, 0.8333, 0.1225], ["C", 0.0, 0.3333, 0.1225], ["Si", 0.1667, 0.6667, 0.1633], ["Si", 0.3333, 0.0, 0.1633], ["Si", 0.1667, 0.1667, 0.1633], ["Si", 0.3333, 0.5, 0.1633], ["Si", 0.5, 0.8333, 0.1633], ["Si", 0.5, 0.3333, 0.1633], ["Si", 0.6667, 0.6667, 0.1633], ["Si", 0.8333, 0.0, 0.1633], ["Si", 0.6667, 0.1667, 0.1633], ["Si", 0.8333, 0.5, 0.1633], ["Si", 0.0, 0.8333, 0.1633], ["Si", 0.0, 0.3333, 0.1633], ["C", 1.0, 0.5, 0.1768], ["C", 0.1667, 0.8333, 0.1768], ["C", 0.0, 0.0, 0.1768], ["C", 0.1667, 0.3333, 0.1768], ["C", 0.3333, 0.6667, 0.1768], ["C", 0.3333, 0.1667, 0.1768], ["C", 0.5, 0.5, 0.1768], ["C", 0.6667, 0.8333, 0.1768], ["C", 0.5, 1.0, 0.1768], ["C", 0.6667, 0.3333, 0.1768], ["C", 0.8333, 0.6667, 0.1768], ["C", 0.8333, 0.1667, 0.1768], ["Si", 1.0, 0.5, 0.2178], ["Si", 0.1667, 0.8333, 0.2178], ["Si", 0.0, 0.0, 0.2178], ["Si", 0.1667, 0.3333, 0.2178], ["Si", 0.3333, 0.6667, 0.2178], ["Si", 0.3333, 0.1667, 0.2178], ["Si", 0.5, 0.5, 0.2178], ["Si", 0.6667, 0.8333, 0.2178], ["Si", 0.5, 1.0, 0.2178], ["Si", 0.6667, 0.3333, 0.2178], ["Si", 0.8333, 0.6667, 0.2178], ["Si", 0.8333, 0.1667, 0.2178], ["C", 0.1667, 0.6667, 0.2314], ["C", 0.3333, 0.0, 0.2314], ["C", 0.1667, 0.1667, 0.2314], ["C", 0.3333, 0.5, 0.2314], ["C", 0.5, 0.8333, 0.2314], ["C", 0.5, 0.3333, 0.2314], ["C", 0.6667, 0.6667, 0.2314], ["C", 0.8333, 0.0, 0.2314], ["C", 0.6667, 0.1667, 0.2314], ["C", 0.8333, 0.5, 0.2314], ["C", 0.0, 0.8333, 0.2314], ["C", 0.0, 0.3333, 0.2314], ["H", 0.1667, 0.6667, 0.2545], ["H", 0.3333, 0.0, 0.2545], ["H", 0.1667, 0.1667, 0.2545], ["H", 0.3333, 0.5, 0.2545], ["H", 0.5, 0.8333, 0.2545], ["H", 0.5, 0.3333, 0.2545], ["H", 0.6667, 0.6667, 0.2545], ["H", 0.8333, 0.0, 0.2545], ["H", 0.6667, 0.1667, 0.2545], ["H", 0.8333, 0.5, 0.2545], ["H", 0.0, 0.8333, 0.2545], ["H", 0.0, 0.3333, 0.2545], ["La", 0.9589, 0.8659, 0.6633], ["O", 0.6163, 0.2854, 0.6903], ["O", 0.3357, 0.1853, 0.6273], ["O", 0.1648, 0.8432, 0.6311], ["Mg", 0.499, 0.8348, 0.9473], ["O", 0.1019, 0.875, 0.9076], ["O", 0.4968, 0.5028, 0.6267], ["La", 0.2623, 0.3917, 0.7965], ["O", 0.2769, 0.4281, 0.8499], ["O", 0.9894, 0.4894, 0.6292], ["O", 0.3857, 0.8921, 0.8167], ["O", 0.6704, 0.8349, 0.9631], ["La", 0.8388, 0.2455, 0.7989], ["O", 0.8509, 0.2439, 0.7395], ["La", 0.6741, 0.2995, 0.867], ["O", 0.1772, 0.0557, 0.6898], ["La", 0.9254, 0.4964, 0.7291], ["O", 0.3392, 0.6658, 0.6292], ["O", 0.9902, 0.9456, 0.852], ["O", 0.7199, 0.5243, 0.7429], ["La", 0.5232, 0.5902, 0.8697], ["O", 0.1739, 0.8492, 0.9641], ["O", 0.1492, 0.6738, 0.7449], ["La", 0.1234, 0.6629, 0.9283], ["O", 0.1264, 0.2964, 0.9664], ["O", 0.6822, 0.1189, 0.8936], ["La", 0.9405, 0.7107, 0.8666], ["O", 0.2148, 0.1581, 0.8163], ["O", 0.6832, 0.8352, 0.6271], ["La", 0.4108, 0.1099, 0.7956], ["O", 0.8251, 0.1415, 0.9655], ["La", 0.7036, 0.5266, 0.7986], ["O", 0.3739, 0.6373, 0.7816], ["La", 0.3892, 0.8775, 0.8661], ["O", 0.3616, 0.8679, 0.6914], ["O", 0.834, 0.6643, 0.6288], ["La", 0.6521, 0.5105, 0.6598], ["O", 0.5781, 0.8341, 0.7309], ["La", 0.893, 0.2771, 0.9265], ["O", 0.2613, 0.3739, 0.7396], ["La", 0.1648, 0.6926, 0.7997], ["O", 0.6574, 0.2906, 0.8168], ["Mg", 0.3285, 0.4875, 0.6452], ["O", 0.7309, 0.751, 0.7846], ["La", 0.208, 0.1599, 0.8655], ["O", 0.8924, 0.1046, 0.6798], ["O", 0.8292, 0.0358, 0.8126], ["La", 0.1786, 0.9084, 0.7292], ["O", 0.3289, 0.6531, 0.9631], ["O", 0.3962, 0.1078, 0.8717], ["La", 0.3849, 0.0778, 0.6616], ["O", 0.7597, 0.7376, 0.9018], ["O", 0.6038, 0.062, 0.7764], ["La", 0.4692, 0.3458, 0.7316], ["O", 0.4649, 0.3623, 0.7805], ["O", 0.1347, 0.4619, 0.9074], ["O", 0.0296, 0.4401, 0.6912], ["O", 0.6638, 0.325, 0.9634], ["La", 0.5785, 0.8502, 0.7982], ["La", 0.1544, 0.6605, 0.6629], ["La", 0.6833, 0.5043, 0.9329], ["O", 0.7214, 0.7311, 0.6835], ["O", 0.9939, 0.7033, 0.695], ["O", 0.6791, 0.5377, 0.8494], ["O", 0.9859, 0.1164, 0.9044], ["O", 0.1508, 0.6667, 0.8578], ["O", 0.5087, 0.998, 0.6304], ["La", 0.6065, 0.0706, 0.729], ["O", 0.5044, 0.5037, 0.9649], ["La", 0.8161, 0.0338, 0.8647], ["La", 0.9873, 0.9335, 0.8003], ["O", 0.373, 0.8283, 0.9155], ["O", 0.1614, 0.3349, 0.6275], ["La", 0.0323, 0.1939, 0.7197], ["O", 0.3181, 0.1744, 0.9645], ["Mg", 0.1065, 0.4578, 0.8642], ["O", 0.1826, 0.9137, 0.7797], ["O", 0.4148, 0.1167, 0.7415], ["La", 0.2977, 0.4224, 0.9357], ["La", 0.3565, 0.042, 0.931], ["O", 0.8466, 0.6866, 0.9643], ["O", 0.0079, 0.0105, 0.6251], ["La", 0.5562, 0.8197, 0.665], ["La", 0.9172, 0.9071, 0.9329], ["O", 0.9042, 0.2915, 0.8519], ["O", 0.6671, 0.337, 0.6283], ["O", 0.8403, 0.1658, 0.6253], ["O", 0.0651, 0.4357, 0.7902], ["O", 0.4612, 0.3997, 0.9033], ["O", 0.851, 0.4843, 0.9011], ["La", 0.8182, 0.2927, 0.6608], ["La", 0.7573, 0.7676, 0.7339], ["O", 0.5751, 0.8211, 0.8519], ["O", 0.3956, 0.5757, 0.6828], ["O", 0.493, 0.9973, 0.9648], ["O", 0.98, 0.9712, 0.7431], ["Mg", 0.0027, 0.1643, 0.6436], ["La", 0.3325, 0.6271, 0.7304], ["O", 0.9922, 0.4878, 0.9636], ["O", 0.9461, 0.6897, 0.8138]]}, "definitions": "The barrier for holes is the channel's valence edge less the insulator's, and that for electrons is the insulator's conduction edge less the channel's. By our own rule, the glass's valence edge passes over one filled level for every 20 anions, which in oxides usually puts it 0.2 to 0.7 eV under the highest, and with nitrogen can put it further. Its conduction edge passes over up to as many empty levels that are spread over fewer than ten atoms.", "notes_on_the_results": {"caveats": ["Half or more of this design's stacks partly crystallised, so its mean barriers aren't those of a wholly amorphous insulator."]}, "run_times": ["r²SCAN and HSE06 on the channel's crystal (8 atoms): 8 s on 16 vCPUs (Intel Xeon).", "melt, quench and vibrations of the glass with PET-MAD, 6 runs (93 atoms): 1,306 to 1,490 s each on 4 vCPUs (AMD EPYC, Intel Xeon).", "r²SCAN relaxation of the glass in the DFT code, 6 runs (93 atoms): 139 to 777 s each on 16 vCPUs (AMD EPYC).", "levels of the glass in the DFT code, once with HSE06 and twice with dielectric-dependent PBE0, 6 runs (93 atoms): 249 to 1,548 s each on 16 vCPUs (AMD EPYC, Intel Xeon).", "melt and quench of the insulator on the channel with PET-MAD, 10 runs (268 atoms): 1,002 to 2,963 s each on 16 vCPUs (AMD EPYC).", "r²SCAN relaxation of the stack in the DFT code, 10 runs (364 atoms): 215 to 631 s each on 16 vCPUs (AMD EPYC, Intel Xeon)."]}